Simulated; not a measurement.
{"formula": "Cd2(SO4)(OH)2", "space_group": "C2/c", "property": "band gap", "method": {"name": "HSE06, without phonons or spin–orbit coupling, but for the values that name the coupling", "program": "dft"}, "notes": ["HSE06's band edges were sought on its k-mesh, at points where the ground state's bands lie at or near their edges, and where its own levels pointed to a narrower gap. So a place that symmetry doesn't fix is usually taken from those bands, and is only rough.", "Coordinates of k are in the reciprocal axes of the conventional cell."], "values": {"band_gap_eV": 4.57, "gap_type": "indirect", "valence_top_at": "near k = (0.89, 0, −0.51)", "conduction_bottom_at": "Γ", "least_direct_gap_eV": 4.77, "least_direct_gap_at": "Γ", "band_gap_with_spin_orbit_eV": 4.57}, "structure": {"cell": {"a": 11.602, "b": 7.753, "c": 6.485, "beta": 116.74}, "sites": [["Cd", "8f", 0.2487, 0.0974, 0.1866], ["H", "8f", 0.0904, 0.1398, 0.6931], ["S", "4e", 0, 0.3132, 0.25], ["O", "8f", 0.0417, 0.2056, 0.108], ["O", "8f", 0.1093, 0.4248, 0.4058], ["O", "8f", 0.1816, 0.1335, 0.7995]], "relaxed_in": "r²SCAN", "starting_structure": "a calculated one from the Materials Project"}, "ground_state": {"method": "r²SCAN", "program": "dft", "energy_above_hull_meV_per_atom": 0, "band_gap_eV": 3.37, "magnetic_order": "none"}, "notes_on_the_results": {"notes": ["Spin–orbit coupling doesn't change the gap in r²SCAN on this structure, and so is taken not to change HSE06's."], "on_the_method": {"known_error": "In our tests on crystals other than halides to which it gave 4 to 6 eV, HSE06 missed 14 measured band gaps by 0.4 eV on average, nearly always too narrow, and 28 edges of absorption by as much, either way."}}, "run_times": {"this_property": ["HSE06 single point with band energies (22 atoms, 3×3×3 k-mesh, bands at 6 k-points): 31 s on 16 vCPUs (AMD EPYC).", "r²SCAN+SOC single point with band energies (22 atoms, 36 k-points, with a search for the band edges over many further k-points): 16 s on 16 vCPUs (AMD EPYC).", "Together these used 13 vCPU-minutes.", "Of these, the runs added for a study of the band edges with spin–orbit coupling (methods run: r²SCAN+SOC) used 4.3 vCPU-minutes.", "A calculation may also rest on runs that weren't added for it."]}}